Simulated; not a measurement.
{"kind": "the pinning of a ferroelectric domain wall by a point defect", "material": "Hf₀.₅Zr₀.₅O₂ (ordered, in planes that alternate along c)", "phase": "the polar orthorhombic phase (Pca2₁), with its long axis a, its polar and spacer layers of oxygen stacked along b, and its polar axis c. Its non-polar parent is taken as the cubic fluorite", "condition": "on its own relaxed lattice", "wall": "180° wall on (100), with the tetragonal pattern reversed and the polar layers in register", "domains": "B is A under the operation (a,b,−c) about a cation's site of the cubic fluorite. The tetragonal pattern is the oxygen columns' alternating shift along a.", "route": "As the wall moves, the threefold oxygens pass through the cations' plane, into the next tetrahedron along c.", "defect": "an interstitial O, with a charge of −2", "site": "at (0, 0, 0.5) of the non-polar parent's cell", "method": "Plane-wave PAW DFT at 0 K, with no applied field and no zero-point energy, in our DFT code, whose builds are named with the runs below. The main method is r²SCAN+rVV10, on whose forces the structures were relaxed. The periodic cell has 192 sites and two walls, and is 42 Å long. Its vectors are held at the clean cell's, midway through a step. The defect repeats every 7.1 Å along the wall, one to 51 Å², and every energy is for that area. A uniform background balances its charge, with no correction. Its images make a charged sheet, whose field can attract a wall that is more polarisable than a domain. One wall was put at 6 places, 2.6 Å apart. At each, the defect began on its own site, wherever the switching had carried that, and its diffusion wasn't searched. Deep in a domain the defect lies 11.8 Å or more from either wall. Each time DFT relaxed it, the learned potential PET-MAD then relaxed 11 shaken copies, and DFT tried the lowest other forms that it found, and those from the wall's other places, if any. PET-MAD also relaxed up to 16 starts each time with one nearby oxygen moved by about 1 Å. DFT tried up to three low forms from those, and any like forms from the other places, short of a hop, which lowered none of the structures. A wall's stated distance leaves out any slide or lean of under a fifth of a step. At its lowest place, the host's moves and any empty site count from a clean cell whose wall lies only about there, which can shift them by 0.1 Å or more. A climbing elastic band joins each place to the next. It began on the clean wall's path, and on another too where PET-MAD found a lower one from other orders of the moving rows. The values in r²SCAN, PBEsol, LDA and HSE06 are single points on the main method's structures, stretched to each one's own lattice, which tend to agree better than separate relaxations would. Our DFT code's energies are on a shifted 2×2×1 k-mesh, at a cutoff of 540 eV (510 in HSE06). Its search for lower electronic states was on for each of those points, which were closed shells, without spin.", "numerical_checks": "For 55 cases in AlN, GaN and ZnO, a cell of 1.5 or 2 times the area, with longer columns, changed 54 bindings by 0.012 eV on average (7% of their mean size, and 0.15 eV at most, though some under 0.04 eV rose by half or more), and one by 0.22 eV, or 46% (GaN's N vacancy with a charge of +3, which took another form in the wider cell). But the barrier through the defect, less the clean wall's, fell in 46 of the 47 that have one, on average by about 100% of its mean size, and in nine enough to change its sign. For three defects in PbTiO₃, at 2.25 times the area, those two changes were 27% and 87%. For six at HfO₂'s Pbca wall, at twice the area, they were 7% and 104%, and for a charged vacancy the second changed sign. At another of HfO₂'s (010) walls three bindings fell by 8 to 38%, most for a charged vacancy that had held the wall partway through a step. So barriers, and such bindings, hold only for the cell that is named. Other walls of fluorites, and the niobates, hadn't been compared so. In 16 cases VASP's bindings on the same structures differed by 4% on average. Three times as many shaken copies changed none of 15 defects in AlN, HfO₂ and PbTiO₃ by over 1 meV, but shakes can miss a lower form altogether. Only fluorites can have had such starts, and the method says if they did. ", "series": ["The 180° wall on (100), with the tetragonal pattern reversed and the polar layers in register, moving so that the threefold oxygens pass through the cations' plane, into the next tetrahedron along c, in Hf₀.₅Zr₀.₅O₂ (ordered, in planes that alternate along c), on its own relaxed lattice, with a defect at (0, 0, 0.5) of the non-polar parent's cell, in a supercell of 192 sites, changing the defect", "The 180° wall on (100), with the tetragonal pattern reversed and the polar layers in register, moving so that the threefold oxygens pass through the cations' plane, into the next tetrahedron along c, with an interstitial O, with a charge of −2, at (0, 0, 0.5) of the non-polar parent's cell, in a supercell of 192 sites, changing the crystal"], "lab_check": "No measured wall energy, barrier or binding energy was found for HfO₂ or ZrO₂, so these values are unchecked. Of the first twelve 180° walls calculated in Hf₀.₅Zr₀.₅O₂, the main method's lowest is the one that is locally Pbca, which is the one that has been imaged (PMC8814215). That is a weak test, since earlier calculations agree. A preprint's line scans find more La at two of HfO₂'s walls than in the domains (arXiv:2603.15041), and our mark, set beforehand, was that La paired with a vacancy binds by over 0.05 eV at more than half of the walls. It does so at four of the six that were calculated, one of them by only 0.07 eV, and the other two give no binding, since the vacancy hops. That too is weak, as it tests only a sign, and our rule for telling a hop was settled after those runs.", "doubts": ["Some of these results are doubtful; see the notes after them."], "frame": "The wall lies in the xy plane, with the domain A above it and B below, and a step moves it upwards, so that B grows. From the non-polar parent, A's cations are shifted against its anions towards +x, and B's towards −x, and at a 90° wall both towards +z as well. A row is a line of atoms along x.", "meanings": "The binding energy is how far the lowest of the wall's places lies below the defect deep in the domain that it prefers. It's about zero or negative for a defect that repels the wall. The highest climb is the largest rise from any place to a later one as the wall passes, where steps beyond those calculated are taken to have the clean barrier.", "binding_energy_eV": {"r²SCAN+rVV10": 0.367, "r²SCAN": 0.376, "PBEsol": 0.372, "LDA": 0.391, "HSE06": 0.406}, "energy_deep_in_B_less_that_deep_in_A_eV": {"r²SCAN+rVV10": 0.009, "r²SCAN": 0.012, "PBEsol": 0.01, "LDA": 0.006, "HSE06": 0.015}, "clean_wall's_barrier_eV": {"r²SCAN+rVV10": 0.112, "r²SCAN": 0.105, "PBEsol": 0.116, "LDA": 0.138, "HSE06": 0.106}, "highest_climb_to_pass_the_defect_upwards_and_downwards_eV": {"r²SCAN+rVV10": [0.488, 0.532], "r²SCAN": [0.493, 0.54], "PBEsol": [0.498, 0.539], "LDA": [0.535, 0.571], "HSE06": [0.527, 0.576]}, "agreement": "The methods agree on the sign of the defect's binding energy to the wall, and span 10% of the largest value. The methods agree on the sign of the highest climb to pass the defect, in the harder direction, less the clean wall's barrier, and span 11% of the largest value.", "as_the_wall_passes": {"states": ["defect deep in A", "wall 6.5 Å below the defect", "top of band 1", "wall 3.8 Å below the defect", "top of band 2", "wall 3.3 Å above the defect", "defect deep in B"], "energies_eV": {"r²SCAN+rVV10": [0.0, 0.013, 0.164, 0.036, 0.087, -0.367, 0.009], "r²SCAN": [0.0, 0.016, 0.164, 0.036, 0.062, -0.376, 0.012], "PBEsol": [0.0, 0.013, 0.167, 0.036, 0.086, -0.372, 0.01], "LDA": [0.0, 0.01, 0.18, 0.034, 0.117, -0.391, 0.006], "HSE06": [0.0, 0.018, 0.17, 0.037, 0.055, -0.406, 0.015]}}, "in_r²SCAN+rVV10": {"clean_wall_energy_mJ_per_m2": 250, "single_domain": {"lattice_Å": {"a": 5.251, "b": 5.039, "c": 5.063}, "change_of_polarisation_as_the_wall_passes_by_Berry_phases_µC_per_cm2": 134.4}, "deep_in_A": {"an interstitial O": {"distances_to_the_nearest_counter_ions_Å": [2.08, 2.08, 2.09, 2.87], "Bader_charge": -1.27}, "furthest_move_of_a_host_atom": "O, by 0.91 Å"}, "deep_in_B": {"an interstitial O": {"distances_to_the_nearest_counter_ions_Å": [2.08, 2.08, 2.09, 2.87], "Bader_charge": -1.27}, "furthest_move_of_a_host_atom": "O, by 0.91 Å"}, "at_the_lowest_of_the_wall's_places": {"an interstitial O": {"distances_to_the_nearest_counter_ions_Å": [2.04, 2.07, 2.09, 2.99], "Bader_charge": -1.28}, "furthest_move_of_a_host_atom": "O, by 1.04 Å"}}, "from_the_last_filled_level_to_the_first_empty_one_on_the_k-mesh_deep_in_A_deep_in_B_and_at_the_lowest_place_eV": {"about": "The charged sheet bends the bands across this cell, which can narrow these by 1 eV or more, and in a squat cell its images can widen them. So they're neither the crystal's gap nor a lone defect's level.", "r²SCAN+rVV10": [2.89, 2.88, 2.86], "HSE06": [3.85, 3.83, 3.81], "with_the_walls_and_no_defect": {"r²SCAN+rVV10": 4.36, "HSE06": 5.48}}, "structure_in_r²SCAN+rVV10": {"about": "The atoms within 3.9 Å of the defect at the lowest of the wall's places, in Å from it.", "atoms": ["O 0.000 0.000 0.000", "Zr -0.538 -1.928 -0.403", "Hf 1.985 0.536 -0.230", "Zr -0.452 0.606 1.948", "O -1.910 -0.752 0.898", "O 1.687 -1.325 -1.032", "O 0.716 2.122 0.919", "O 0.699 1.599 -1.835", "O 1.888 -0.195 1.730", "O -1.181 -1.179 -2.294", "O -1.882 1.396 -1.635", "O -1.893 1.933 0.938", "Zr -0.627 2.867 -0.568", "O -0.208 -1.222 2.857", "O 0.651 -3.004 0.930", "Zr -0.565 0.567 -3.121", "Hf -3.258 0.596 -0.066", "O -1.838 -3.118 0.902", "Hf 1.904 -2.099 2.459", "O 3.225 1.921 0.902", "O 3.180 1.500 -1.686"]}, "notes_on_the_results": {"doubts": ["The extra oxygen is just like the host's, and can hold its own layer partly reversed. So two neighbouring places below can be the same wall with that oxygen moved sideways, and no one barrier is given for a step through the defect.", "At 3 of its places the flat wall was no minimum, and all or part of it moved with no barrier.", "Band 2 has a well on its way. Between its images the highest climbs, upwards and downwards, are 0.11 and 0.46 eV in r²SCAN+rVV10, while the other values count only its top and its ends."]}, "run_times": ["r²SCAN+rVV10 relaxation of the unit cell in our DFT code, with starts or steps proposed by the learned potential PET-MAD, and its Berry phases (12 atoms): 55 s on 8 vCPUs (AMD EPYC).", "r²SCAN+rVV10 relaxations and elastic bands of a clean wall in our DFT code, with starts or steps proposed by the learned potential PET-MAD and a rough term for long-range fields (96 atoms): 1,049 s on 16 vCPUs (AMD EPYC).", "r²SCAN+rVV10 single points in our DFT code, with a search for lower electronic states, 3 runs (96 to 193 atoms): 514 to 2,337 s each on 16 vCPUs (AMD EPYC, AMD EPYC 9755, Intel Xeon).", "r²SCAN+rVV10 relaxations and elastic bands of the clean wall in the defect's cell, in our DFT code, with starts or steps proposed by the learned potential PET-MAD (192 atoms): 2,527 s on 32 vCPUs (AMD EPYC).", "r²SCAN+rVV10 relaxations of the defect with the wall at one place, in our DFT code, with starts or steps proposed by the learned potential PET-MAD, 8 runs (193 atoms): 364 to 2,526 s each on 16 vCPUs (AMD EPYC, Intel Xeon).", "r²SCAN+rVV10 relaxations in our DFT code, where the defect's forms at the wall's places differed, from each other's, 2 runs (193 atoms): 2,233 to 2,930 s each on 16 vCPUs (Intel Xeon).", "a search by the learned potential PET-MAD for forms of the defect with one anion moved far, and r²SCAN+rVV10 relaxations in our DFT code of any low ones, 8 runs (193 atoms): 458 to 1,000 s each on 16 vCPUs (AMD EPYC, Intel Xeon).", "r²SCAN+rVV10 elastic bands of one step of the wall, in our DFT code, with starts or steps proposed by the learned potential PET-MAD, 2 runs (193 atoms): 1,682 to 7,726 s each on 16 vCPUs (AMD EPYC 9755, Intel Xeon).", "r²SCAN relaxation of the unit cell in our DFT code, with starts or steps proposed by the learned potential PET-MAD, and its Berry phases (12 atoms): 61 s on 8 vCPUs (AMD EPYC).", "r²SCAN single points in our DFT code, with a search for lower electronic states, 2 runs (192 to 193 atoms): 1,567 to 1,792 s each on 16 vCPUs (AMD EPYC, Intel Xeon 6975P-C).", "PBEsol relaxation of the unit cell in our DFT code, with starts or steps proposed by the learned potential PET-MAD, and its Berry phases (12 atoms): 62 s on 8 vCPUs (AMD EPYC).", "PBEsol single points in our DFT code, with a search for lower electronic states, 2 runs (192 to 193 atoms): 370 to 601 s each on 16 vCPUs (AMD EPYC 9755, Intel Xeon).", "LDA relaxation of the unit cell in our DFT code, with starts or steps proposed by the learned potential PET-MAD, and its Berry phases (12 atoms): 55 s on 8 vCPUs (AMD EPYC).", "LDA single points in our DFT code, with a search for lower electronic states, 2 runs (192 to 193 atoms): 613 to 685 s each on 16 vCPUs (AMD EPYC 9755, Intel Xeon).", "HSE06 relaxation of the unit cell in our DFT code, with starts or steps proposed by the learned potential PET-MAD (12 atoms): 60 s on 8 vCPUs (AMD EPYC).", "HSE06 single points in our DFT code, with a search for lower electronic states (192 atoms): 3,895 s on 32 vCPUs (AMD EPYC).", "HSE06 single points in our DFT code, with a search for lower electronic states (193 atoms): 169 s on one H100."]}